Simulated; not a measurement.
{"formula": "LaOS", "space_group": "Cmce", "property": "point defect", "of": {"defect": "Cl on O's site"}, "method": {"name": "HSE06 supercell at one k-point, with the atoms held where r²SCAN left them after a search in PBEsol, and corrected for its size", "program": "VASP 6.6.1, with our DFT code for the band gap and the permittivities, and pydefect 0.10.1 for the correction", "known_error": "Twenty donors' levels were 0.13 eV from measured ones on average, but the eight deeper than 0.1 eV were 0.3 off and the worst 1.2."}, "notes": ["Charges from +1 to −1 were calculated, in a supercell of 72 atoms whose images lie 11.9 Å apart. There, at one mean-value k-point, away from Γ, VASP relaxed nine defect structures with PBEsol, and then, with r²SCAN, the best at each charge that the defect held. A relaxation stops, often at its first step in the second functional, once it is predicted to gain under 4 meV more in the first or 8 meV in the second, and that gain is counted. One that runs out of steps may have up to 50 meV left. The size correction (after Kumagai and Oba) uses a static permittivity of 12.6 to 16.8 by axis.", "Only the nearest neighbours are listed, so longer bonds may be left out.", "The remaining notes are on the crystal's structure and ground state.", "The gap in r²SCAN is typically 20 to 30% too narrow, by our tests."], "caution": "Some of these results are doubtful; see the notes after them.", "values": {"host_band_gap_eV": 2.5, "stable_charges": null, "transition_levels": [{"charges": "+1/-1", "above_valence_band_eV": null, "below_conduction_band_eV": null}]}, "structure": {"cell": {"a": 13.271, "b": 5.95, "c": 5.945}, "sites": [["La", "8d", 0.1612, 0, 0], ["O", "8e", 0.25, 0.2442, 0.25], ["S", "8f", 0, 0.1247, 0.625]], "relaxed_in": "r²SCAN", "starting_structure": "a measured one from the Crystallography Open Database"}, "ground_state": {"method": "r²SCAN", "program": "our DFT code", "energy_above_hull_meV_per_atom": 0, "magnetic_order": "none"}, "notes_on_the_results": {"notes": ["VASP then ran HSE06 on three of the defect's structures and on the perfect cell, with the atoms held. Those are the states that were stable in r²SCAN or might become so, and the hybrid hasn't tested any other charge. The valence-band top is the perfect cell's highest level, moved by r²SCAN's step from its k-point to the true top, and the gap of 2.5 eV is HSE06's by our DFT code.", "The study in r²SCAN has these doubts. At a charge of −1, but for the move of the conduction-band bottom to HSE06's, electrons are bound hardly more deeply than in the perfect crystal, if at all, and may lie on the host. So that charge isn't counted. Whether a charge more negative than +1 is stable isn't known, since that turns on an energy that this method can't give. The hybrid ran only on its structures, so a level beside a charge of −1 isn't settled here either.", "As the Fermi level rises through the gap, the defect's charge seems to go from +1 to −1. (+1/−1) isn't settled, and came out 1.51 eV above the valence-band top and 0.99 eV below the conduction-band bottom. It takes more than one electron at once (negative U), and there the charge 0 lies 0.25 eV higher.", "Counting from the valence-band top, the study from r²SCAN's energies, in the same gap, has (+1/−1) at 1.42 eV. Not all of that study's levels are settled.", "At a charge of +1, it has 4 La at 2.70 to 2.73 Å and 4 O at 3.00 Å, where O had 4 La at 2.39 to 2.43 Å and 4 O at 2.97 Å. At a charge of −1, it has 4 La at 2.71 to 2.77 Å and 4 O at 2.98 to 3.03 Å, where O had 4 La at 2.39 to 2.43 Å and 4 O at 2.97 Å.", "Much of the conduction-band bottom lies on La, whose 4f levels r²SCAN misplaces, so the defect's levels are less sure than usual.", "HSE06 often makes so wide a gap too narrow, by a few tenths of an eV or, in the widest, by over 2 eV, so levels may lie further from one edge or both than is given, and one just inside the true gap may be missed."]}, "run_times": {"this_property": ["Our DFT code, r²SCAN single point (12 atoms, 36 k-points): 7 s on 4 vCPUs (AMD EPYC).", "Our DFT code, HSE06 single point with band energies (12 atoms, 36 k-points, bands at 2 k-points): 71 s on 16 vCPUs (AMD EPYC).", "Our DFT code, r²SCAN single point with band energies (12 atoms, 90 k-points, bands at 4 k-points): 12 s on 4 vCPUs (AMD EPYC).", "Our DFT code, r²SCAN DFPT Γ-point phonons, permittivity and Born charges with their ground state (12 atoms, 64 k-points, further k-points of its own for the field's response): 41 s on 16 vCPUs (AMD EPYC).", "pydefect, finite-size charge corrections, 10 runs: 2 s each on 4 vCPUs (AMD EPYC), summing to 20 s.", "Its runs, timed or not, include those on the perfect crystal, and the semilocal search for the defect's structures."]}}